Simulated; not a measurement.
{"formula": "(O2)Bi2F6", "space_group": "Cmce", "property": "magnetic ground state among collinear orders", "method": {"name": "r²SCAN+rVV10", "program": "dft", "known_error": "On insulators without a U in our tests, it told rightly whether a magnet has a net moment or is an antiferromagnet in 124 of 135, missed measured ordered moments by 0.4 μB on average, and gave an order to 9 of 22 that really have none. Its competing phases and elements may have used any of our builds. Put on one zero, their energies agreed within 0.13 meV per atom in nine of ten, but about one magnetic run in fifty ended in another state."}, "notes": ["The moments are spins alone, and a site's is that within a sphere whose radius is about 0.4 of its atom's shortest bond.", "The values with spin–orbit coupling rest on a further run, with no atom moved and the spins started along c. All the others leave it out.", "Where the moments lie on non-metals, the gap in r²SCAN+rVV10 can be far narrower than a hybrid functional's."], "caution": "Some of these results are doubtful; see the notes after them.", "structure": {"cell": {"a": 8.729, "b": 9.365, "c": 7.394}, "sites": [["Bi", "8e", 0.25, 0.1912, 0.25], ["O", "8f", 0, 0.0178, 0.0779], ["F", "8f", 0, 0.2375, 0.303], ["F", "16g", 0.2169, 0.1311, 0.5764]], "relaxed_in": "r²SCAN+rVV10", "starting_structure": "a calculated one from the Alexandria database"}, "values": {"magnetic_order": "antiferromagnetic", "kind_of_order_is_decided_in_this_method": true, "net_moment_μB_per_formula_unit": 0.0, "site_moments_μB": {"O": [0.55, -0.55]}, "with_spin_orbit": {"sizes_of_spin_moments_μB": {"O": 0.55}}, "without_it_on_the_same_k_points": {"sizes_of_spin_moments_μB": {"O": 0.55}}, "list_of_orders": [{"order": "spins opposed in all of the O–O pairs at 5.05 Å, none at 5.33 Å, none at 6.23 Å and all at 6.28 Å", "energy_meV_per_magnetic_atom": -1.4}, {"order": "the ground state's order (spins opposed in all of the O–O pairs at 5.05 Å, all at 5.33 Å, all at 6.23 Å and none at 6.28 Å)", "energy_meV_per_magnetic_atom": -1.3}, {"order": "spins opposed in half of the O–O pairs at 5.05 Å, half at 5.33 Å, half at 6.23 Å and half at 6.28 Å", "energy_meV_per_magnetic_atom": -0.7}, {"order": "spins opposed in half of the O–O pairs at 5.05 Å, half at 5.33 Å, half at 6.23 Å and none at 6.28 Å", "energy_meV_per_magnetic_atom": -0.7}, {"order": "parallel spins", "energy_meV_per_magnetic_atom": 0}]}, "ground_state": {"method": "r²SCAN+rVV10", "program": "dft", "energy_above_hull_meV_per_atom": 107}, "notes_on_the_results": {"notes": ["By their coarse meshes of k-points, the list's energies can be several meV off.", "The crystal's relaxation began in space group P2_1/c with 20 atoms in the primitive cell, and ended within 0.03 Å of the higher symmetry of space group Cmce.", "Spins are parallel out to 1.20 Å, and opposed in all of the O–O pairs at 5.05 Å and in all at 5.33 Å. The spins form alternating (110) layers, 3.2 Å apart.", "No state is clearly lower than this one, of those found from 13 collinear starts. The list's distances and energies, per O, are from rougher runs with fewer k-points, on the structure relaxed from parallel spins. With the two compared states relaxed and with the full k-points, this state lies 1.3 meV per O below parallel spins. The list leaves out further states, from −0.6 up."]}}